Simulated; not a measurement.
{"formula": "Hf2ZrMn9", "space_group": "R-3m", "property": "relaxed structure and formation energy", "method": {"name": "r²SCAN", "program": "dft", "known_error": "On magnetic metals in our tests, it missed measured formation enthalpies by 0.08 eV per atom and volumes by 2% on average. Its competing phases and elements may have used any of our builds. Put on one zero, their energies agreed within 0.13 meV per atom in nine of ten, but about one magnetic run in fifty ended in another state."}, "notes": ["A learned potential took the relaxation's first steps, and DFT finished it. No distortion of lower symmetry was looked for, except any that an order of spins or orbitals brings, so the crystal may be unstable against one.", "The values with spin–orbit coupling rest on a further run, with no atom moved and the spins started along c. All the others leave it out.", "The hull is built from a list of measured and predicted phases of these elements, in the same method. Most of those were relaxed by a learned potential and then loosely by DFT, which in a few left the potential's cell as it was.", "In our tests the cohesive energies of 22 transition metals missed by 0.4 eV per atom on average, and a compound carries its elements' errors in proportion.", "The states at the Fermi level are averaged over about 0.1 eV.", "A label such as Mn1 counts that element's sites, in the structure's order.", "The formation energy is relative to hcp Hf, ω-Zr (lower in r²SCAN than its usual form) and antiferromagnetic δ-Mn (lower in r²SCAN than its usual form).", "Our list of phases has no other structure of this formula, so none was compared.", "r²SCAN can give a metal moments that are too large, or that the real one lacks, and can choose the wrong order.", "r²SCAN's large moments on Mn made several metals' volumes over 5% too large in our tests."], "caution": "Some of these results are doubtful; see the notes after them.", "values": {"formation_energy_eV_per_atom": -0.086, "energy_above_hull_meV_per_atom": 52, "cohesive_energy_eV_per_atom": 4.04, "band_gap_eV": 0.0, "states_at_fermi_level_per_eV_per_atom": 0.64, "unenhanced_sommerfeld_coefficient_mJ_per_K2_per_mol_of_atoms": 1.52, "density_g_per_cm3": 8.34, "volume_Å3_per_atom": 15.64, "magnetic_order": "antiferromagnetic", "kind_of_order_is_decided_in_this_method": true, "net_moment_μB_per_formula_unit": 0.0, "formation_energy_with_spin_orbit_eV_per_atom": -0.088, "band_gap_with_spin_orbit_eV": 0.0, "states_at_fermi_level_with_spin_orbit_per_eV_per_atom": 0.64, "dimensions_of_bonding": 3, "is_polar": false, "nearest_neighbours_Å": {"Mn–Mn": 2.51, "Hf–Mn": 2.91, "Zr–Mn": 2.98}, "neighbours": {"Hf": "12 Mn (6 at 2.91, 3 at 3.02 and 3 at 3.05 Å), 3 Hf at 3.25 Å and 1 Zr at 3.42 Å", "Zr": "18 Mn (6 at 2.98 and 12 at 3.31 Å) and 2 Hf at 3.42 Å", "Mn1": "6 Mn at 2.51 Å and 6 Hf at 3.05 Å [icosahedron]", "Mn2": "9 Mn (3 at 2.52, 3 at 2.60 and 3 at 2.98 Å) and 3 Zr at 2.98 Å", "Mn3": "7 Mn at 2.51 to 2.65 Å, 3 Hf (2 at 2.91 and 1 at 3.02 Å) and 2 Zr at 3.31 Å [icosahedron]"}, "lowest_mixture_of_other_formulas": [{"formula": "HfMn2", "space_group": "P6_3/mmc", "share_of_atoms": 0.5, "formation_energy_eV_per_atom": -0.192, "structure_is_from": "the Materials Project"}, {"formula": "ZrMn2", "space_group": "P6_3/mmc", "share_of_atoms": 0.25, "formation_energy_eV_per_atom": -0.171, "structure_is_from": "the Materials Project"}, {"formula": "Mn", "share_of_atoms": 0.25}], "energy_above_that_mixture_meV_per_atom": 52}, "structure": {"cell": {"a": 5.157, "c": 24.451}, "sites": [["Hf", "6c", 0, 0, 0.1399], ["Zr", "3a", 0, 0, 0], ["Mn", "3b", 0, 0, 0.5], ["Mn", "6c", 0, 0, 0.3365], ["Mn", "18h", 0.1621, 0.8379, 0.2483]], "relaxed_in": "r²SCAN", "before_relaxation": {"source": "a calculated one from the Alexandria database", "space_group": "R-3m", "cell": {"a": 4.87, "c": 23.863}, "sites": [["Hf", "6c", 0, 0, 0.1419], ["Zr", "3a", 0, 0, 0], ["Mn", "3b", 0, 0, 0.5], ["Mn", "6c", 0, 0, 0.3362], ["Mn", "18h", 0.1616, 0.8384, 0.25]]}}, "notes_on_the_results": {"notes": ["In its magnetic order, a distortion strains the crystal by up to 1.3% and shifts atoms by up to 0.09 Å, which is averaged out in the structure that is given."]}, "run_times": {"relaxation_and_ground_state": ["The learned potential PET-OMat, first guess at the structure, which DFT may not use (12 atoms): 5 s on 4 vCPUs (AMD EPYC).", "r²SCAN single point, 20 runs (12 atoms): from 11 s (256 k-points, light settings) to 87 s (256 k-points, spin-polarised, light settings) on 4 vCPUs (Intel Xeon), summing to 12 min.", "r²SCAN single point, 50 runs (spin-polarised): from 10 s (12 atoms, 256 k-points, light settings) to 1.9 min (24 atoms, 240 k-points) on 16 vCPUs (Intel Xeon), summing to 31 min.", "r²SCAN relaxation, 17 runs (spin-polarised): from 12 s (12 atoms, 196 k-points, 2 steps) to 3.6 min (24 atoms, 120 k-points, 9 steps) on 16 vCPUs (Intel Xeon), summing to 22 min.", "r²SCAN single point, 2 runs (12 atoms, 256 k-points, spin-polarised, light settings): 53 to 66 s each on 4 vCPUs (Intel Xeon).", "r²SCAN single point (24 atoms, 128 k-points, spin-polarised, light settings): 3.0 min on 16 vCPUs (Intel Xeon).", "r²SCAN single point with band energies (24 atoms, 270 k-points, bands at 180 k-points, spin-polarised): 3.6 min on 16 vCPUs (Intel Xeon).", "r²SCAN single point with density of states (24 atoms, 64 k-points, 512-point k-mesh for the density of states, spin-polarised): 46 s on 16 vCPUs (AMD EPYC).", "r²SCAN+SOC single point with density of states (24 atoms, 64 k-points, 512-point k-mesh for the density of states): 5.2 min on 16 vCPUs (Intel Xeon).", "Together these used 18 vCPU-hours."]}}